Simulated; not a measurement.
{"formula": "CrZrNbO6", "space_group": "P4_2nm", "property": "band gap", "method": {"name": "HSE06, without phonons or spin–orbit coupling", "program": "dft", "known_error": "In our tests on 44 magnetic insulators of 3d metals, HSE06 missed the measured gap, mostly an edge of absorption, by 0.7 eV on average, and was usually too wide."}, "notes": ["Whether the gap is direct is judged in the zone of the magnetic cell, which is twice as large as the crystal's primitive cell and folds its bands.", "Excitations within a partly filled d shell can absorb light far below this gap.", "The remaining notes are on the crystal's structure and ground state.", "r²SCAN+U can choose the wrong magnetic order, or give one to a crystal that really has none."], "structure": {"cell": {"a": 4.724, "c": 9.301}, "sites": [["Cr", "2a", 0, 0, 0], ["Zr", "2a", 0, 0, 0.3303], ["Nb", "2a", 0, 0, 0.6655], ["O", "4c", 0.1875, 0.1875, 0.8337], ["O", "4c", 0.1989, 0.1989, 0.5098], ["O", "4c", 0.2002, 0.2002, 0.1609]], "relaxed_in": "r²SCAN+U (U = 1 eV on Cr)", "starting_structure": "a calculated one from the Alexandria database"}, "values": {"band_gap_eV": 3.65, "gap_type": "indirect", "least_direct_gap_eV": 3.81, "sizes_of_the_largest_moments_within_atomic_spheres_μB": {"Cr": 2.47}}, "ground_state": {"method": "r²SCAN+U", "program": "dft", "energy_above_hull_meV_per_atom": 40, "band_gap_eV": 2.34, "magnetic_order": "antiferromagnetic"}, "run_times": {"this_property": ["HSE06 single point with band energies (36 atoms, 45 k-points, bands at 9 k-points, spin-polarised): 3.7 min on 32 vCPUs (AMD EPYC)."]}}